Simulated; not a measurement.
{"formula": "Cu2ZnSbS4", "space_group": "I-42m", "property": "Mössbauer parameters", "of": {"nucleus": "121Sb"}, "method": {"name": "r²SCAN", "program": "dft", "known_error": "In our tests its isomer shifts missed 16 measured ones by 0.5 mm/s on average, and its quadrupole couplings missed 83 measured ones of various elements, three of them Sb's, by 10% in the median."}, "notes": ["The parameters are for atoms at rest. Velocities are for the γ ray of 37.13 keV. The coupling is eQVzz, for the ground level's tabulated quadrupole moment Q of −543 mb (Stone, IAEA, INDC(NDS)-0833, 2021).", "The isomer shift is against InSb, from the density at the nucleus by a straight line that is fitted to the measured shifts of 16 sites. In our tests that line put InSb itself at +0.47 mm/s, and not at zero. How well it ranks similar crystals hasn't been tested.", "Spin–orbit coupling is left out, which can move the gradients at and beside Sb. In our tests it moved some heavy elements' by next to nothing, and Bi's in Bi₂Se₃ by over half."], "structure": {"cell": {"a": 5.49, "c": 10.847}, "sites": [["Cu", "4d", 0, 0.5, 0.25], ["Zn", "2a", 0, 0, 0], ["Sb", "2b", 0, 0, 0.5], ["S", "8i", 0.2323, 0.2323, 0.1373]], "relaxed_in": "r²SCAN", "starting_structure": "a calculated one from the Open Quantum Materials Database"}, "values": {"sites": {"Sb": {"isomer_shift_mm_per_s": -5.61, "quadrupole_coupling_mm_per_s": -1.41, "Vzz_1e21_V_per_m2": 3.21, "asymmetry": 0, "Vzz_axis": "along c"}}}, "ground_state": {"method": "r²SCAN", "program": "dft", "energy_above_hull_meV_per_atom": 101, "magnetic_order": "none"}, "notes_on_the_results": {"notes": ["By Löwdin's projections, Sb's valence shell holds 1.80 s and 2.37 p electrons, of which the p orbital along the axis of Vzz holds 0.76 electrons, and the two across it 0.80 each on average. These counts move charge from anions to cations, so they compare only between sites with like neighbours, and to about 0.03 electron. In our tests an imbalance of under 0.2 electron followed the gradient poorly. In a few test crystals an s electron was worth about −19 mm/s of shift, and a p electron +1."]}, "run_times": {"this_property": ["r²SCAN single point with electric field gradients (8 atoms, 15×15×15 k-mesh): 22 s on 16 vCPUs (AMD EPYC).", "r²SCAN single point with electric field gradients (8 atoms, 1,152 k-points): 27 s on 4 vCPUs (AMD EPYC).", "r²SCAN single point (8 atoms, 600 k-points): 26 s on 4 vCPUs (AMD EPYC).", "Together these used 9.4 vCPU-minutes."]}}